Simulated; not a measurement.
{"formula": "RhF3", "space_group": "R-3c", "property": "point defect", "of": {"defect": "Rh vacancy"}, "method": {"name": "HSE06 supercell at one k-point, with the atoms held where r²SCAN left them after a search in PBEsol, and corrected for its size", "program": "VASP 6.6.1, with our DFT code for the band gap and the permittivities, and pydefect 0.10.1 for the correction", "known_error": "This sort of defect wasn't checked systematically, but donors' levels deeper than 0.1 eV were 0.3 eV from measured ones on average, and anion vacancies' 0.5 eV."}, "notes": ["Charges from +1 to −3 were calculated, in a supercell of 64 atoms whose images lie 9.8 Å apart. There, at one mean-value k-point, away from Γ, VASP relaxed 28 defect structures with PBEsol, and then, with r²SCAN, the best at each charge that the defect held. A relaxation stops, often at its first step in the second functional, once it is predicted to gain under 4 meV more in the first or 8 meV in the second, and that gain is counted. One that runs out of steps may have up to 50 meV left. The size correction (after Kumagai and Oba) uses a static permittivity of 6.4 to 7.3 by axis.", "VASP then ran HSE06 on six of the defect's structures and on the perfect cell, with the atoms held. Those are the states that were stable in r²SCAN or might become so, and the hybrid hasn't tested any other charge. The valence-band top is the perfect cell's highest level, moved by r²SCAN's step from its k-point to the true top, and the gap of 3.1 eV is HSE06's by our DFT code.", "The remaining notes are on the crystal's structure and ground state.", "In our tests on compounds of Rh, Ir, Pd, Pt or Au with oxygen or a halogen, the gap in r²SCAN was typically 30 to 50% narrower than HSE06's, which may itself be too wide."], "caution": "Some of these results are doubtful; see the notes after them.", "structure": {"cell": {"a": 4.884, "c": 13.603}, "sites": [["Rh", "6b", 0, 0, 0], ["F", "18e", 0.3344, 0, 0.25]], "relaxed_in": "r²SCAN", "starting_structure": "a measured one from the Crystallography Open Database"}, "values": {"stable_charges": null, "transition_levels": null}, "ground_state": {"method": "r²SCAN", "program": "our DFT code", "energy_above_hull_meV_per_atom": 0, "magnetic_order": "none"}, "notes_on_the_results": {"notes": ["Its levels in HSE06 aren't settled, since not every run finished soundly.", "Counting from the valence-band top, the study from r²SCAN's energies, in the same gap, has (+1/0) at 1.10 eV; (0/−1) at 1.63 eV; (−1/−2) at 2.17 eV; (−2/−3) at 2.57 eV. Not all of that study's levels are settled.", "These further numbers aren't settled. By HSE06's own states, at −2 and −3, (−2/−3) lies 1.23 eV below the conduction-band bottom."]}, "run_times": {"this_property": ["Our DFT code, r²SCAN single point (8 atoms, 100 k-points): 7 s on 4 vCPUs (AMD EPYC).", "Our DFT code, HSE06 single point with band energies (8 atoms, 196 k-points, bands at 3 k-points): 42 s on 16 vCPUs (AMD EPYC).", "Our DFT code, r²SCAN single point with band energies (8 atoms, 6×6×6 k-mesh, bands at 4 k-points): 7 s on 4 vCPUs (AMD EPYC).", "Our DFT code, r²SCAN DFPT Γ-point phonons, permittivity and Born charges with their ground state (8 atoms, 196 k-points, further k-points of its own for the field's response): 19 s on 16 vCPUs (AMD EPYC).", "pydefect, finite-size charge corrections, 36 runs: 2 to 4 s each on 4 vCPUs, summing to 85 s.", "Its runs, timed or not, include those on the perfect crystal, and the semilocal search for the defect's structures."]}}